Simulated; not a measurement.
{"formula": "W2MoMn3B4", "space_group": "Amm2", "property": "barrier to an atom's migration", "of": {"atom": "B", "mechanism": "vacancy", "path": "the easiest"}, "method": {"name": "r²SCAN in a supercell, on paths from nudged elastic bands in the learned potential PET-OMat", "program": "The DFT code, with UPET 0.3.1 and ASE 3.30 for the paths", "known_error": ""}, "notes": ["The barrier is the least energy, above the lowest form of one isolated vacancy, at which the hops that were found join into an endless path. The energy to make the vacancy, its binding to other defects, and zero-point motion are left out.", "The supercell has 80 atoms and repeats every 10.2 Å, with the crystal's lattice held. The vacancy is neutral, since the crystal is a metal.", "The potential's own figures and the size corrections come from structures that the learned potential PET-OMat relaxed and DFT didn't. The potential was trained on PBE.", "Each energy has its own size correction, for the strain between the defect and its periodic copies, which the potential finds in a cell of 320 atoms.", "PET-OMat takes no spins as input, and learned mostly from parallel ones.", "An element's sites are numbered in the order in which the structure lists them.", "The search follows a limited number of forms and hops, and can miss a lower path.", "Fixed settings of the search for hops, unless a run says otherwise: BFGS relaxes the defect's forms to 0.015 eV/Å or for 150 steps, whichever comes first. Each hop is first relaxed halfway along, in up to 5 of the roomiest ways past the atoms in between. Only hops that may bear on a barrier, and a few more, get a band, by one of those ways. Another way gets one only if its middle lies below that band's top, so a lower way can be missed. A band starts with 5 to 9 images between its ends, and has springs of 1 eV/Å² and the improved tangent. FIRE moves it to 0.3 eV/Å or for 25 steps, and then, with its top image climbing and looser limits for the others, to 0.04 eV/Å or for 80 steps. A band that passes a resting place is split there. A top image that hasn't settled is then moved on its own, by BFGS. A hop is given up if its ends relax to other places, if over 0.12 eV/Å is left on its top image, or if an atom jumps over 2.2 Å between images. In a larger cell BFGS relaxes each form and saddle to 0.01 eV/Å or for 110 steps, with a saddle kept from moving along its unstable mode, or along its band if none is found. It counts as lost there if its fastest atom's distance to one of its 4 nearest neighbours changes by over 0.3 Å. Any band still running 120 minutes into the search is stopped, and so is any relaxation at 180 minutes.", "Fixed settings of the denser bands in PET-OMat: up to 12 hops that still have no saddle, and may decide the easiest path or the barrier that was asked for, get such bands from two starts, and keep the lower. Those have 7 to 35 images between their ends, whatever number the run has set, and springs of 5 eV/Å². FIRE moves them whole for up to 250 steps, and only then do their top images climb, by BFGS. They are given up 220 minutes into the search, and in this potential the search's other two limits on time are 180 minutes longer than usual.", "Fixed settings of DFT's correction of a hop: it takes up to 10 quasi-Newton steps, which start from the potential's force constants and move no atom over 0.2 Å. They end once the next is predicted to change the energy by under 0.02 eV, or 0.06 after the last that is allowed, and that change is added. A saddle whose first forces reach 0.15 eV/Å (rms) is also tested by a step off it, if any step is left.", "The values leave out spin–orbit coupling.", "The remaining notes are on the crystal's structure and ground state.", "r²SCAN can give a metal moments that are too large, or that the real one lacks, and can choose the wrong order."], "values": {"barrier_eV": 3.3, "path_crosses_the_crystal": "along a", "hops_calculated_in_DFT": [{"between": "B2 and B2", "length_Å": 3.14, "direction": "along a", "saddle_above_the_lowest_form_eV": 3.3}], "energy_above_the_lowest_form_eV": {"B1": 0.0, "B2": 0.13}, "neighbours_of_the_moving_atom": {"at_the_limiting_saddle": "1 Mn at 1.79 Å and 2 W at 2.14 Å", "nearest_other_atom_there": "Mn at 2.47 Å", "nearest_Mn_there_had_they_not_moved": "1.25 Å", "nearest_Mn_when_it_is_on_its_lattice_site": "4 at 2.26 Å"}, "size_correction_in_the_barrier_eV": -0.13, "by_the_learned_potential_alone": {"barrier_eV": 2.9, "energies_along_the_limiting_hop_without_size_correction_eV": [0.07, 1.24, 2.7, 3.03, 2.64, 1.15, 0.07], "limiting_hop_bows_by_Å": 0.3}}, "structure": {"cell": {"a": 3.14, "b": 8.105, "c": 8.061}, "sites": [["W", "4d", 0, 0.1771, 0], ["Mo", "2a", 0, 0, 0.3265], ["Mn", "2a", 0, 0, 0.6797], ["Mn", "4e", 0.5, 0.2464, 0.7493], ["B", "2b", 0.5, 0, 0.1134], ["B", "2b", 0.5, 0, 0.88], ["B", "4e", 0.5, 0.1108, 0.5088]], "relaxed_in": "r²SCAN", "starting_structure": "a calculated one, made by putting other elements into a structure from the Materials Project or the Crystallography Open Database and relaxing it with the learned potential PET-OMat"}, "ground_state": {"method": "r²SCAN", "program": "dft", "energy_above_hull_meV_per_atom": 18, "magnetic_order": "antiferromagnetic"}, "notes_on_the_results": {"notes": ["As the potential relaxes it, without DFT, the vacancy is lowest at B1. It is 0.08 eV higher at B2 and 0.19 eV higher at B3.", "The supercell's net moment is 0.4 μB with the vacancy at rest, and 0.8 at the saddle. Each was started from one pattern of spins, and other states of the spins or orbitals, which weren't searched, could shift the barrier.", "On the potential's vacancy and saddle, r²SCAN found forces of 0.16 eV/Å (rms). Relaxing them in r²SCAN moved atoms by up to 0.06 Å. That took 1 step for the vacancy and 1 step for the saddle.", "Of 17 candidate hops, the potential has a finished band for 16. The search dropped 1 of the 17 beforehand, for lying over about 5 eV halfway or for sliding to another resting place. With no correction for the cell's size, it has the limiting hop's top at 3.03 eV. The lowest hops that this calculation left to the potential are one from B3 to B3, of 1.80 Å along b, with its top at 1.02 eV; one from B1 to B2, of 1.88 Å along c, at 1.27 eV; one from B2 to B3, of 3.12 Å in the bc plane, at 2.48 eV.", "Joining hops into one network in all three directions takes 4.75 eV, by a calculation that rests partly on structures which only the potential relaxed.", "In the supercell the potential has 3.03 eV for the saddle that limits its own easiest path, and on the same structures, with no atom moved, a second potential, MACE-MPA-0, has 2.41 eV."]}, "run_times": {"this_property": ["The learned potential PET-OMat, relaxations and nudged elastic bands for a vacancy's hops, then single points of the smaller cell in MACE-MPA-0 (79 atoms, at least 16 paths, minima and saddles relaxed again with 319 atoms): 69 min on 16 vCPUs (AMD EPYC).", "The learned potential PET-OMat, finite-difference Hessian to precondition DFT's steps, 3 runs (79 atoms): 34 to 35 s each on 4 vCPUs (Intel Xeon), summing to 1.7 min.", "r²SCAN single point, 7 runs (79 atoms, 4×4×4 k-mesh, spin-polarised): 2.5 to 12 min each on 16 vCPUs (Intel Xeon), summing to 38 min.", "Together these used 29 vCPU-hours."]}}